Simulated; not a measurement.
{"formula": "Ba10Ag4Au", "space_group": "R-3m", "property": "Mössbauer parameters", "of": {"nucleus": "197Au"}, "method": {"name": "r²SCAN", "program": "dft", "known_error": "Those of linear gold(I) were 11 to 38% too small, and those of square-planar gold(III) up to 1.9 mm/s off, most of all where the measured one is near zero. These runs use the DFT code's usual PAW data, as the ground state did."}, "notes": ["The hyperfine field rests on the calculated magnetic order, leaves out its orbital and dipolar parts, which can be as large, and isn't given as a value. It has hardly been tested at this nucleus, and may be several times off.", "Spin–orbit coupling is left out, which can move the gradients at and beside Au. In our tests it moved some heavy elements' by next to nothing, and Bi's in Bi₂Se₃ by over half.", "The gradients are those of the magnetic state, whose order, uneven filling of the orbitals or slight distortion can give a site a gradient or an asymmetry that the structure's symmetry forbids.", "The line was fitted to shifts from −1.47 to +2.45 mm/s, so one outside that range may be further off."], "caution": "The crystal's structure or ground state is in some doubt; see the notes after the results.", "values": {"sites": {"Au": {"isomer_shift_mm_per_s": null, "quadrupole_splitting_mm_per_s": 0.7, "Vzz_1e21_V_per_m2": 6.57, "asymmetry": 0, "Vzz_axis": "along c (towards a neighbouring Ba)", "contact_hyperfine_field_T": null}}}, "structure": {"cell": {"a": 5.705, "c": 70.502}, "sites": [["Ba", "6c", 0, 0, 0.0478], ["Ba", "6c", 0, 0, 0.1499], ["Ba", "6c", 0, 0, 0.251], ["Ba", "6c", 0, 0, 0.3485], ["Ba", "6c", 0, 0, 0.4494], ["Ag", "6c", 0, 0, 0.2004], ["Ag", "6c", 0, 0, 0.3987], ["Au", "3a", 0, 0, 0]], "relaxed_in": "r²SCAN", "starting_structure": "a calculated one from the Alexandria database"}, "ground_state": {"method": "r²SCAN", "program": "dft", "energy_above_hull_meV_per_atom": null, "magnetic_order": "ferromagnetic"}, "notes_on_the_results": {"notes": ["The parameters are for atoms at rest. Velocities are for the γ ray of 77.3 keV. The splitting has the sign of eQVzz, for the ground level's tabulated quadrupole moment Q of +547 mb (Stone, IAEA, INDC(NDS)-0833, 2021).", "At Au the isomer shift comes out as +7.03 mm/s.", "At Au the calculation gives a contact hyperfine field of −37.7 T, counted as positive along the crystal's net spin moment.", "The isomer shift is against a source in Pt, from the density at the nucleus by a straight line that is fitted to the measured shifts of 12 sites. It misses those by nearly a fifth of their range, so the shift isn't given as a value.", "The remaining notes are on the crystal's structure and ground state.", "DFT often gives a metal weak moments that the real one lacks, so this one's may not be real.", "We don't give the energy above the hull, which is in doubt."]}, "run_times": {"this_property": ["r²SCAN single point with electric field gradients (15 atoms, 361 k-points, spin-polarised): 6.5 min on 16 vCPUs (Intel Xeon).", "r²SCAN single point with electric field gradients on a coarser k-mesh as a check (15 atoms, 169 k-points, spin-polarised): 9.2 min on 4 vCPUs (Intel Xeon).", "Together these used 2.3 vCPU-hours."]}}